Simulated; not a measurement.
{"formula": "CsPu2Br6", "space_group": "C2/m", "property": "relaxed structure and formation energy", "method": {"name": "r²SCAN+rVV10", "program": "dft", "known_error": "On compounds of Pa to Cm in our tests, with or without rVV10, it missed over 50 measured formation enthalpies by 0.07 to 0.08 eV per atom and 147 volumes by 2.2% on average."}, "notes": ["A learned potential took the relaxation's first steps, and DFT finished it. No distortion of lower symmetry was looked for, except any that an order of spins or orbitals brings, so the crystal may be unstable against one.", "The values with spin–orbit coupling rest on a further run, with no atom moved and the spins started along c. All the others leave it out. With Pa to Cm we haven't tested the coupling's effect on the formation energy against measurement, and it can differ much between functionals and between programs.", "The hull is built from a list of measured and predicted phases of these elements, in the same method. Most of those were relaxed by a learned potential and then loosely by DFT, which in a few left the potential's cell as it was.", "In our tests the cohesive energies of Th to Cm missed by up to 1 eV per atom.", "The density takes Pu's mass number as 244.", "A label such as Br1 counts that element's sites, in the structure's order.", "The formation energy is relative to bcc Cs, distorted δ-Pu (not its usual form, antiferromagnetic in r²SCAN+rVV10, unlike the real metal) and solid Br₂.", "A partly filled 5f shell has several states in r²SCAN, and a calculation can end in one that is up to 0.1 eV per atom above the lowest, with another gap and another ranking of the magnetic orders. An order of the 5f electrons can distort a crystal far more here than it really does: in our tests it strained a cubic one by 3.5%. In our tests, r²SCAN put plutonium's dihalides, Pu₂Cl₅ and Pu₂Br₅ 50 to 150 meV per atom below mixtures of the metal and the trihalide. That is doubtful, since a study of the phase diagram of Pu and PuCl₃ found no lower chloride (Los Alamos report LADC-5728).", "The moments on plutonium are the spins alone, without the orbital moment, which opposes the spin and is usually as large or larger. The real moments on plutonium, and their order, may be quite different, or they may vanish. With five 5f electrons plutonium's real moment is about 1 μB at most, and with six it is zero, so a larger spin here doesn't mean a larger real moment.", "Plutonium has no stable isotope, so this crystal is radioactive.", "r²SCAN+rVV10 can choose the wrong magnetic order, or give one to a crystal that really has none."], "caution": "Some of these results are doubtful; see the notes after them.", "structure": {"cell": {"a": 7.877, "b": 12.914, "c": 7.338, "beta": 91.36}, "sites": [["Cs", "2a", 0, 0, 0], ["Pu", "4h", 0, 0.3319, 0.5], ["Br", "4i", 0.384, 0, 0.2609], ["Br", "8j", 0.207, 0.1928, 0.736]], "relaxed_in": "r²SCAN+rVV10", "before_relaxation": {"source": "a guess, made by putting other elements into another crystal's structure, and relaxing or resizing it with learned potentials", "space_group": "P-31m", "cell": {"a": 7.655, "c": 7.991}, "sites": [["Cs", "1a", 0, 0, 0], ["Pu", "2d", "1/3", "2/3", 0.5], ["Br", "6k", 0.3657, 0, 0.2917]]}}, "values": {"formation_energy_eV_per_atom": -1.946, "energy_above_hull_meV_per_atom": 30, "cohesive_energy_eV_per_atom": 3.84, "band_gap_eV": 0.24, "gap_is_direct": true, "least_direct_gap_eV": 0.24, "density_g_per_cm3": 4.9, "volume_Å3_per_atom": 41.46, "magnetic_order": "ferromagnetic", "kind_of_order_is_decided_in_this_method": false, "net_moment_μB_per_formula_unit": 11.0, "formation_energy_with_spin_orbit_eV_per_atom": -1.893, "band_gap_with_spin_orbit_eV": 0.21, "dimensions_of_bonding": 3, "is_polar": false, "nearest_neighbours_Å": {"Pu–Br": 2.92, "Cs–Br": 3.54}, "neighbours": {"Cs": "6 Br (2 at 3.54 and 4 at 3.57 Å) [CsBr₆ octahedron, angles 84 to 96°]", "Pu": "6 Br (2 at 2.92, 2 at 2.94 and 2 at 2.96 Å) [PuBr₆ octahedron, angles 81 to 105°]", "Br1": "2 Pu at 2.92 Å (96° apart) and 1 Cs at 3.54 Å", "Br2": "2 Pu at 2.94 and 2.96 Å (99° apart) and 1 Cs at 3.57 Å"}, "lowest_mixture_of_other_formulas": [{"formula": "Cs4Pu6Br19", "space_group": "I23", "share_of_atoms": 0.806, "formation_energy_eV_per_atom": -1.986, "structure_is_from": "Alexandria"}, {"formula": "Pu2Br5", "space_group": "P2_1/m", "share_of_atoms": 0.194, "formation_energy_eV_per_atom": -1.935, "structure_is_by_analogy": true}], "energy_above_that_mixture_meV_per_atom": 30}, "notes_on_the_results": {"notes": ["The crystal's relaxation began in space group P-31m with 9 atoms in the primitive cell, and didn't keep that symmetry.", "Through its 6 Br, Pu shares edges with 3 Pu. That count leaves out Cs.", "Another structure of this formula, one built by analogy with a form of CsPu₂Cl₆, in space group P-31m, lies 9 meV per atom above the crystal.", "The magnetic order is undecided, since an order that lay near or below parallel spins in rougher runs has no final run on this structure.", "The band gap is direct, at the zone-boundary point k = (0, 1, 0). Both edges of the gap belong to the majority spin. The valence bands are as high at the zone-boundary point k = (0, 1, 0.5), to within 0.01 eV. r²SCAN puts the filled 5f levels of plutonium too high and the empty ones too low, so the real gap may be much wider than r²SCAN's, as it was by 1.5 to 2 eV in our tests of three dioxides. Here k is in the reciprocal axes of the conventional cell.", "Spin–orbit coupling changes the gap by at most a third, and on average narrows the direct gaps by under a third of the least one, so the bands are taken not to be inverted by it.", "A run with spin–orbit coupling can settle in several states, so it was started both afresh and from the saved density of a run without the coupling. The start from the density gives the values with the coupling, since it ended 34 meV per Pu atom below the fresh start, which had no gap, or one under 0.05 eV. These starts can't rule out a still lower state. Each run that read the density was on the DFT code, and its time includes a repeat of the run that saved it."]}, "run_times": {"relaxation_and_ground_state": ["The learned potential PET-OMat, first guess at the structure, which DFT may not use (9 atoms): 10 s on 4 vCPUs (AMD EPYC).", "r²SCAN+rVV10 single point, 7 runs (9 atoms, spin-polarised): from 49 s (96 k-points, light settings) to 2.0 min (81 k-points, light settings) on 4 vCPUs (Intel Xeon), summing to 8.6 min.", "r²SCAN+rVV10 single point, 18 runs (spin-polarised): from 23 s to 4.3 min (both of those: 18 atoms, 48 k-points, light settings) on 16 vCPUs, summing to 24 min.", "r²SCAN+rVV10 relaxation, 8 runs (spin-polarised): from 45 s (9 atoms, 5×5×5 k-mesh, 2 steps) to 16 min (9 atoms, 5×5×5 k-mesh, 18 steps) on 16 vCPUs, summing to 46 min.", "r²SCAN+rVV10 single point with band energies, 3 runs (9 atoms, spin-polarised): from 42 s (32 k-points, bands at 15 k-points) to 87 s (5×5×5 k-mesh, bands at 110 k-points) on 16 vCPUs (Intel Xeon), summing to 3.0 min.", "r²SCAN+rVV10+SOC single point with band energies (9 atoms, 32 k-points, bands at 15 k-points): 9.6 min on 16 vCPUs (Intel Xeon).", "r²SCAN+rVV10+SOC single point with band energies, 2 runs (9 atoms, 32 k-points): 12 min (bands at 15 k-points) and 32 min (with a search for the band edges over many further k-points) on 4 vCPUs (Intel Xeon).", "Together these used 26 vCPU-hours."]}}